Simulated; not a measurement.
{"formula": "NbS2Cl2", "space_group": "C2/m", "property": "relaxed structure and ground state", "method": {"name": "HSEsol", "program": "dft", "in_general": "The crystal is relaxed with density functional theory in a plane-wave PAW code, using HSEsol, a hybrid of PBEsol with a quarter of exact exchange at short range, with spin. DFT starts from a learned potential's guess (PET-MAD or PET-OMat) where that lies near the starting structure, and from the starting structure too where the guess goes far. A few collinear magnetic orders are tried wherever a moment survives, and the relaxation keeps the starting symmetry unless such an order lowers it. All this is at 0 K, for perfectly ordered crystals, without zero-point energy, spin–orbit coupling, a Hubbard U or long-range dispersion forces. Here r²SCAN relaxes each crystal first and searches its magnetic orders. HSEsol then relaxes it again on a coarser k-mesh, and its energy is corrected to the usual mesh by the change that r²SCAN shows between the two. In HSE06, where we tested it, that leaves an error of about 2 meV per atom in an insulator, and up to 20 in a metal. Where both functionals give a crystal no moments and a gap of over 0.15 eV, and r²SCAN shows that the coarser mesh displaces its structure, that is corrected in the same way.", "caveats": ["HSEsol keeps HSE06's screening length, which HSE06's authors chose partly by its agreement with 13 solids' measured band gaps, and this crystal may have been among them."]}, "values": {"volume_Å3_per_atom": 23.09, "density_g_per_cm3": 3.28, "formation_energy_eV_per_atom": -1.224, "band_gap_eV": 2.52, "least_direct_gap_eV": 2.52, "magnetic_order": "none"}, "structure": {"cell": {"a": 6.216, "b": 10.976, "c": 7.21, "beta": 110.16}, "sites": [["Nb", "4g", 0, 0.129, 0], ["S", "4i", 0.1449, 0, 0.2967], ["S", "4i", 0.3414, 0, 0.1283], ["Cl", "8j", 0.2254, 0.2075, 0.7898]], "relaxed_in": "HSEsol", "starting_structure": "a measured one from the Crystallography Open Database", "before_relaxation": {"space_group": "C2/m", "cell": {"a": 6.278, "b": 11.091, "c": 6.693, "beta": 111.06}, "sites": [["Nb", "4g", 0, 0.1295, 0], ["S", "4i", 0.1468, 0, 0.3242], ["S", "4i", 0.3441, 0, 0.1477], ["Cl", "8j", 0.2214, 0.2077, 0.7653]]}}, "measured": ["Measured at an unlisted temperature: a = 6.278 Å, b = 11.091 Å, c = 6.693 Å and β = 111.06° (Rijnsdorp et al., Journal of Solid State Chemistry 30, 365, 1979; COD 1522781). The relaxed volume is 6.2% larger. In the measured cell, the relaxed fractional coordinates put every atom within 0.18 Å of its measured place."], "notes_on_the_results": {"notes": ["Relaxed NbS₂Cl₂: space group C2/m, 10 atoms in the primitive cell, 23.09 Å³ per atom, 3.28 g/cm³", "Neighbours: Nb has 4 S (2 at 2.45 and 2 at 2.46 Å), 4 Cl (2 at 2.54 and 2 at 2.58 Å) and 1 Nb at 2.83 Å. S1 has 1 S at 2.00 Å and 2 Nb at 2.46 Å. S2 has 1 S at 2.00 Å and 2 Nb at 2.45 Å. Cl has 2 Nb at 2.54 and 2.58 Å (106° apart).", "The strongest bonds, judged by their lengths, form layers, and the shortest contact between those is S–S at 3.93 Å.", "Formation energy: −1.224 eV per atom, from bcc Nb (space group Im-3m), orthorhombic S₈ (space group Fddd) and Cl₂ molecules.", "Magnetism: no moments.", "r²SCAN had relaxed the crystal to 23.06 Å³ per atom.", "Band gap (HSEsol): 2.52 eV, direct, at the zone-boundary point k = (0, 1, 0.5). On this structure r²SCAN's gap is 1.80 eV, and direct. Here k is in the reciprocal axes of the conventional cell."]}, "run_times": {"this_calculation": ["r²SCAN single point, 3 runs (10 atoms): from 8 s (3×3×3 k-mesh) to 23 s (180 k-points) on 4 vCPUs (AMD EPYC), summing to 42 s.", "r²SCAN relaxation (10 atoms, 45 k-points, 8 steps): 15 s on 4 vCPUs (AMD EPYC).", "r²SCAN relaxation (10 atoms, 180 k-points, 2 steps): 4 s on 16 vCPUs (AMD EPYC).", "HSEsol relaxation (10 atoms, 3×3×3 k-mesh, 10 steps): 5.7 min on 16 vCPUs (Intel Xeon).", "r²SCAN single point with band energies (10 atoms, 45 k-points, bands at 98 k-points): 5 s on 16 vCPUs (AMD EPYC).", "r²SCAN single point with band energies (10 atoms, 45 k-points, bands at 28 k-points): 16 s on 4 vCPUs (AMD EPYC).", "HSEsol single point with band energies (10 atoms, 45 k-points, bands at 3 k-points): 41 s on 16 vCPUs (AMD EPYC).", "Together these used 1.8 vCPU-hours."]}}